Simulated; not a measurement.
{"title": "A matched pair for the selective deposition of Ru: Ru(EtCp)(dmpd), with AcOH as the inhibitor, on TiN(100) and on SiO₂", "precursor": "Ru(EtCp)(dmpd) [(2,4-dimethylpentadienyl)(ethylcyclopentadienyl)ruthenium]", "inhibitor": "AcOH [acetic acid]", "co-reactant": "H₂ [hydrogen]", "series": ["Selective deposition: each precursor, after AcOH [acetic acid], on two surfaces. The first is bare TiN(100), and the second is amorphous SiO₂ with 4.1 OH per nm²", "Selective deposition: Ru(EtCp)(dmpd) [(2,4-dimethylpentadienyl)(ethylcyclopentadienyl)ruthenium], after each inhibitor, on two surfaces. The first is bare TiN(100), and the second is amorphous SiO₂ with 4.1 OH per nm²"], "method": "Plane-wave PAW DFT, on periodic slabs. Learned potentials quenched any glass and proposed the poses and paths, and r²SCAN+rVV10 refined the lowest, so it gives the structures, bond lengths and charges. The other functionals' energies are single points on those structures, with hybrids only where the slab has a gap. A lower pose or path may exist, and only a few sorts of first reaction were searched. On a layer those were up to three sorts at what is left of the surface, and one attack on the inhibitor.", "known_errors": "Such calculations failed our test of whether they predict a measured selectivity. A kinetic rule, which we fixed beforehand, turned their energies into a call of growth on one surface, on the other, or with no selectivity. It was right for 22 of 50 published cases (44%), where always saying “no selectivity” is right for 25. Of the 25 selective cases it got 6 and had 3 backwards, and it called 9 of the other 25 selective. Where all the functionals agreed it was right for 19 of 38. On 24 further cases it got 11, as does that same guess. This tests the slabs, the energies and that rule together, and says nothing of any one energy's accuracy. The simpler comparisons of rates that are given here weren't tested themselves, and neither they nor the methods' agreement should be read as a forecast of whether or where a film grows. Each surface is one small, ideal patch, which is taken to stay as it is. A rate is that of the most reactive site that was found, however scarce, so a face with few such sites can seem as reactive as one with many. Steps, grain boundaries, dirt, later reactions, the precursor's decomposition in the gas and the growth of nuclei are left out, so a ratio of first steps' rates isn't a film's selectivity. This method's transition states missed our check against measurements: r²SCAN+rVV10 put 18 of 19, mostly of small molecules on silicon and metals, lower against the gas than experiments do, and was off by 0.38 eV on average (76% of their mean size, or 3.7 decades in a rate at 250 °C), and rev-vdW-DF2 by 0.30 eV (59%). A second check judged r²SCAN+rVV10's mean errors by pass marks that we fixed beforehand. Its measurements are mostly of small molecules, and its desorptions mostly of weakly bound ones, near 200 K. The 55 free-energy barriers to desorption from metals were 22% off, mostly too high, which passes, but is no better than guessing one value for all (rev-vdW-DF2 was 30% off, mostly too low, and misses). Without Au and Ag r²SCAN+rVV10's error is 32%, which would miss. The 31 on bare oxides and graphite were 18% off, which passes (rev-vdW-DF2 was 29% off, and misses). The 20 prefactors of desorption were 1.5 decades off, mostly too high, which only just passes, but is no better than guessing one value for all. The 16 free-energy barriers to a first reaction on metals were 26% off, mostly too low, which misses (rev-vdW-DF2 was 26% off, mostly too low, and misses). The 14 free-energy barriers to a layer's decomposition on metals were 51% off, mostly too high, which misses, and is no better than guessing one value for all (rev-vdW-DF2 was 50% off, and misses). The worst was four times too high, in a perfect layer that left its fragments no free site, and 3 more layers gave no value. The 10 chances that a precursor reacts at a collision were 4.2 decades off, too high in 8, which misses, and is no better than guessing one value for all (rev-vdW-DF2 was 4.0 decades off, too high in 8, and misses). About half of those references are our estimates from the dose that saturates a face, whereas the calculation is for its best site. The 12 chances that H₂ or CH₄ reacts at a collision with a metal were 1.6 decades off, too high in 12, which passes (rev-vdW-DF2 was 1.0 decades off, too high in 10, and passes). The 43 full layers' densities were 27% off, which misses. On metals the outcome was right for 42 of 43 molecules that react on heating, and 18 of 27 that leave whole, which misses. Another 5 of its slowest cases hadn't ended. No rate was checked for a precursor of Mo, Ru or Hf, on a native oxide, or for any precursor on a layer. The SiO₂ slab isn't in its lowest form. The values here count from the slab as it was prepared, unless they say otherwise.", "definitions": "Energies are electronic ones, in eV, with no zero-point term. A binding energy, a top and a reaction energy count from the surface and the molecule apart, and are negative where they lie lower. A reaction's top is its highest saddle, or what stands in for one, and its products may lie higher still. Its barrier is that top above the whole molecule's bound state, as it's given. No barrier was searched between that state and the gas or a path's start, so the desorption barrier is taken as the binding's size. A reaction's values are those of the site where its path was followed, and its product may lie lower at another. A table of the fastest reaction's rates takes each method's own fastest at each temperature. But on a layer each reaction's way in from the gas was followed too, and gives the top where it's the harder step. A layer's loss counts from the intact layer, with any co-reactant apart. It's that of one of the better-held molecules, so a weaker one may go sooner, and the last ones later. A method that has no value for it is given r²SCAN+rVV10's in the fates. Those and the uptakes are a freshly dosed layer's, before any co-reactant. A star marks what is bound to the surface, and ·H a molecule or ligand that has taken up a hydrogen.", "rates": {"about": "Rates are by transition-state theory, from each named method's energies on r²SCAN+rVV10's structures, with a value for each temperature. The spread is the range of the methods' logarithms. rev-vdW-DF2 and optB88-vdW are close kin, so their agreement shows little. Gases are ideal, with their translation, rigid rotation, symmetry number and spin. Calculated vibrations are r²SCAN+rVV10's harmonic ones, of the whole molecule and of the surface's light atoms that it engages. A small imaginary one counts as real, and any under 50 cm⁻¹ is raised to that. Estimated vibrations come from a rule of ours, which turns a gas's rigid motions into soft vibrations and is fitted to calculated ones, so their prefactors are only typical ones. On 919 calculated states, most of them outside that fit, it misses the free energy's thermal part by 12% on average (about 13-fold in a rate at 280 °C), and by far more with bulky ligands, so it's shifted to match a like calculated state where there is one. For a bulky precursor that is bonded or reacting on an insulator's layer, that shift instead comes from fits of ours to how tightly its structure is held, made on about 4,000 calculated states. With each face left out in turn, they miss those states' thermal part by 5% on average (about threefold in a rate at 250 °C). They're less sure in the most crowded states, and at a top that is no saddle. On a conductor's layer the same fits are used, and are less sure, since they were made on insulators. They're corrected there by half of their mean miss on the clean face, for that precursor or else for others. Every site is taken to cover 0.2 nm², to match the calculated one, to ignore its neighbours and to trap each molecule that strikes it while it's empty. Desorption follows from that by detailed balance. “At once” marks a constant over kT/h, about 10¹³ s⁻¹, where this theory fails and no spread is given. A reaction's rate is how fast an unreacted site is converted for good, if that were its only reaction. A product can fall back until its by-product leaves, or until a further step uses it up, which is assumed to take a second. Only the time that a site spends unreacted is counted, so a rate can exceed that step's. A layer's group that leaves as a molecule counts as lost only once it's in the gas. An H atom that splits off an arriving molecule on a metal is assumed not to return. The rate includes the wait for a molecule, so it can't exceed the collisions, and methods that all reach that limit may still differ on the barrier. Tunnelling, other conformers and a weakly bound molecule's free gliding are left out, so the spread isn't the whole error. These are single steps on an ideal face, and not rates of growth.", "celsius": [150, 250, 350], "pressures_Pa": {"precursor": 10, "inhibitor": 100, "co-reactant": 100}}, "surfaces": {"TiN(100)": {"is": "bare TiN(100)", "work_function_eV": {"r²SCAN+rVV10": 2.79}}, "SiO₂": {"is": "amorphous SiO₂ with 4.1 OH per nm²", "note": "This is one patch of 1.5 nm² of one glass, whose sites differ from each other and from other patches'. It has strained small rings, and hollows about 5 Å deep.", "slab's_band_edges_from_the_vacuum_eV": {"r²SCAN+rVV10": {"highest_filled": -8.15, "lowest_empty": -1.93}, "HSE06-D3(BJ)": {"highest_filled": -9.09, "lowest_empty": -1.75}}}}, "precursor_on_the_clean_surfaces": {"TiN(100)": {"whole_molecule": {"shortest_distances_Å": {"its H to the face's Ti": 2.2}, "bader_charge_of_the_bound_molecule_e": -0.08, "binding_energy_eV": {"r²SCAN+rVV10": -1.18, "rev-vdW-DF2": -0.95, "optB88-vdW": -1.2, "spread": "0.25 eV (21%)"}, "vibrations": "calculated", "desorption": {"log10_prefactor_per_second_at_250_C": 17.9, "log10_rate_constant_per_second": {"r²SCAN+rVV10": [4.9, 7.4, 9.0], "rev-vdW-DF2": [7.6, 9.6, 10.9], "optB88-vdW": [4.7, 7.3, 8.9], "spread": [2.9, 2.3, 2.0]}}}, "fastest_reaction_by_r²SCAN+rVV10_at_250_C": {"equation": "Ru(EtCp)(dmpd) → Ru(EtCp)* + dmpd*", "doubts": ["Some of these results are doubtful; see the notes after them."], "sort": "scission of its Ru–dmpd bond", "lengths_at_its_top_Å": {"Ru–C, parting": 4.51}, "bader_charge_of_the_gas's_atoms_at_its_end_e": -1.0, "reaction_energy_eV": {"r²SCAN+rVV10": -1.68, "rev-vdW-DF2": -1.23, "optB88-vdW": -1.62, "spread": "0.45 eV (27%)"}, "vibrations": "calculated", "log10_prefactor_per_second_at_250_C": 12.5, "notes_on_the_results": {"doubts": ["One of its bonds parts where no saddle was located, so its saddle is that of another stage.", "On its path the molecule comes near its periodic image, so the values include that contact.", "Its reaction energy is that of a lower form of the product, to which no way was calculated."]}}, "other_reactions": [{"equation": "Ru(EtCp)(dmpd) → C₁₄H₁₉Ru* + H*, by C–H scission, with the H going to the face's N", "r²SCAN+rVV10": {"reaction_energy_eV": -0.44}, "notes_on_the_results": {"doubts": ["At 250 °C its product mostly falls back."]}}, {"equation": "Ru(EtCp)(dmpd) → Ru(dmpd)* + EtCp*", "doubts": ["Some of these results are doubtful; see the notes after them."], "r²SCAN+rVV10": {"reaction_energy_eV": -2.13}, "notes_on_the_results": {"doubts": ["Another proposed path, which might be lower, came to nothing in DFT.", "On its path the molecule comes near its periodic image, so the values include that contact.", "Its reaction energy is that of a lower form of the product, to which no way was calculated."]}}, {"equation": "Ru(EtCp)(dmpd) → C₁₄H₁₉Ru* + H*, by C–H scission, on the face's metal atoms", "r²SCAN+rVV10": {"reaction_energy_eV": -0.71}}]}}, "inhibitor_on_the_clean_surfaces": {"TiN(100)": {"doubts": ["Some of these results are doubtful; see the notes after them."], "whole_molecule": {"shortest_distances_Å": {"its O to the face's Ti": 2.17, "its H to the face's N": 1.56}, "its_most_stretched_bond": "O–H, by 9%", "bader_charge_of_the_bound_molecule_e": -0.11, "binding_energy_eV": {"r²SCAN+rVV10": -1.21, "rev-vdW-DF2": -1.04, "optB88-vdW": -1.12, "spread": "0.17 eV (14%)"}, "vibrations": "calculated", "desorption": {"log10_prefactor_per_second_at_250_C": 17.2, "log10_rate_constant_per_second": {"r²SCAN+rVV10": [3.3, 5.9, 7.7], "rev-vdW-DF2": [5.2, 7.5, 9.1], "optB88-vdW": [4.4, 6.8, 8.5], "spread": [1.9, 1.6, 1.4]}}}, "fastest_reaction_by_r²SCAN+rVV10_at_250_C": {"equation": "AcOH → OAc* + H*, by O–H scission, with the H going to the face's N", "sort": "scission of its O–H bond at the face's N", "lengths_at_its_top_Å": {"O–H, parting": 1.17, "H–N, forming": 1.35}, "bader_charge_of_the_gas's_atoms_at_its_end_e": -0.4, "reaction_energy_eV": {"r²SCAN+rVV10": -1.87, "rev-vdW-DF2": -1.57, "optB88-vdW": -1.7, "spread": "0.30 eV (16%)"}, "vibrations": "calculated"}, "notes_on_the_results": {"doubts": ["The program warned of the electronic state or energy of the bound molecule (density in vacuum)."]}}, "SiO₂": {"whole_molecule": {"shortest_distances_Å": {"its O to the face's H": 1.74, "its H to the face's O": 1.82}, "bader_charge_of_the_bound_molecule_e": 0.03, "binding_energy_eV": {"r²SCAN+rVV10": -1.1, "rev-vdW-DF2": -1.05, "optB88-vdW": -1.18, "HSE06-D3(BJ)": -1.12, "ωB97M-V": -1.06, "spread": "0.13 eV (12%)"}, "vibrations": "calculated", "desorption": {"log10_prefactor_per_second_at_250_C": 17.8, "log10_rate_constant_per_second": {"r²SCAN+rVV10": [5.9, 8.2, 9.7], "rev-vdW-DF2": [6.5, 8.7, 10.1], "optB88-vdW": [4.9, 7.4, 9.0], "HSE06-D3(BJ)": [5.7, 8.0, 9.6], "ωB97M-V": [6.4, 8.6, 10.0], "spread": [1.6, 1.3, 1.1]}}}, "fastest_reaction_by_r²SCAN+rVV10_at_250_C": {"equation": "OH* + AcOH → OAc* + H₂O", "sort": "condensation of its O–H with the face's O–H group", "lengths_at_its_top_Å": {"O–H, parting": 1.17, "Si–O, parting": 1.78, "H–O, forming": 1.22, "Si–O, forming": 1.84}, "reaction_energy_with_the_by_product_in_the_gas_eV": {"r²SCAN+rVV10": 0.02, "rev-vdW-DF2": 0.08, "optB88-vdW": -0.01, "HSE06-D3(BJ)": 0.03, "ωB97M-V": -0.02, "spread": "0.10 eV"}, "the_same_with_the_product_settled_to_a_lower_form_which_the_rates_do_not_use_eV": {"r²SCAN+rVV10": -0.14, "rev-vdW-DF2": -0.14, "optB88-vdW": -0.2, "HSE06-D3(BJ)": -0.17, "ωB97M-V": -0.16, "spread": "0.06 eV (43%)"}, "desorption_barrier_of_the_by_product_eV": {"r²SCAN+rVV10": 0.55, "rev-vdW-DF2": 0.53, "optB88-vdW": 0.59, "HSE06-D3(BJ)": 0.54, "ωB97M-V": 0.48, "spread": "0.11 eV (20%)"}, "vibrations": "calculated", "log10_prefactor_per_second_at_250_C": 12.2}, "other_reactions": [{"equation": "AcOH → OAc* + H*, by O–H scission, opening one of the face's Si–O bonds", "doubts": ["Its top is the highest structure on the lowest way through all that DFT's search calculated, and may be no true saddle.", "Some of these results are doubtful; see the notes after them."], "r²SCAN+rVV10": {"reaction_energy_eV": -0.92}, "notes_on_the_results": {"doubts": ["At 250 °C its product mostly falls back.", "Its top has no imaginary vibration among the atoms that were moved, so it's very flat, or needs more of the face to move."]}}]}}, "inhibitor_layers": {"TiN(100)": {"form": "a layer of C₂H₃O₂ from AcOH, held by O–Ti bonds (AcOH → C₂H₃O₂* + ½ H₂)", "molecules_in_the_cell": 10, "molecules_per_nm2": 5.6, "height_Å": 4.5, "bonds_to_the_face": {"O–Ti": {"for_each_molecule": 2.0, "mean_Å": 2.05}}, "share_of_the_face_hidden_from_above": 0.87, "widest_opening_from_above_Å": 1.7, "widest_opening_with_one_missing_Å": 4.1, "energy_of_adding_the_first_eV": {"r²SCAN+rVV10": -2.52, "rev-vdW-DF2": -2.22, "optB88-vdW": -2.38, "spread": "0.30 eV (12%)"}, "loss_by_heat": {"equation": "C₂H₃O₂* → C₂H₃O* + O*", "doubts": ["An acid's layer on a metal may also decompose by C–H scission, which wasn't searched, and so may go far sooner than this.", "Some of these results are doubtful; see the notes after them."], "reaction_energy_eV": {"r²SCAN+rVV10": 1.97, "rev-vdW-DF2": 2.08, "optB88-vdW": 1.93, "spread": "0.15 eV (8%)"}, "vibrations": "calculated and estimated", "log10_rate_of_crossing_its_top_per_molecule_per_second": {"r²SCAN+rVV10": [-13.0, -7.9, -4.5], "rev-vdW-DF2": [-13.8, -8.6, -5.1], "optB88-vdW": [-12.5, -7.6, -4.2], "spread": [1.3, 1.0, 0.9]}, "notes_on_the_results": {"doubts": ["By r²SCAN+rVV10 at 250 °C its product mostly falls back, so its rate of crossing is an upper limit on its decomposing by this path.", "In C₂H₃O₂* → C₂H₃O* + O* nothing was followed to the gas. Its products lie where the path ended, which may be far above their lowest places. So the molecule may decompose nearly as fast as it crosses that top."]}}, "loss_by_H₂": {"equation": "C₂H₃O₂* + H₂ → AcOH + H*", "doubts": ["Some of these results are doubtful; see the notes after them."], "note": "In r²SCAN+rVV10 its top is crossed far faster than this, and the rate is set by the escape of what leaves.", "reaction_energy_with_the_by_product_adsorbed_eV": {"r²SCAN+rVV10": 1.04, "rev-vdW-DF2": 1.06, "optB88-vdW": 1.09, "spread": "0.05 eV (5%)"}, "reaction_energy_with_the_by_product_in_the_gas_eV": {"r²SCAN+rVV10": 2.88, "rev-vdW-DF2": 2.73, "optB88-vdW": 2.93, "spread": "0.20 eV (7%)"}, "vibrations": "calculated", "log10_rate_per_molecule_per_second": {"r²SCAN+rVV10": [-26.1, -19.5, -15.0], "rev-vdW-DF2": [-24.4, -18.1, -13.8], "optB88-vdW": [-26.7, -20.0, -15.4], "spread": [2.3, 1.9, 1.6]}, "notes_on_the_results": {"doubts": ["Another proposed path, which might be lower, came to nothing in DFT.", "Its saddle is very loose, or another motion's."]}}}, "SiO₂": {"form": "a layer of C₂H₃O₂ from AcOH, held by O–Si bonds, in place of some of the face's OH (AcOH + OH* → C₂H₃O₂* + H₂O)", "molecules_in_the_cell": 5, "molecules_per_nm2": 3.4, "height_Å": 2.2, "bonds_to_the_face": {"O–Si": {"for_each_molecule": 1.0, "mean_Å": 1.65}}, "hydrogen_bonds": {"the face's O–H to its O": {"for_each_molecule": 0.2, "mean_Å": 1.73}}, "share_of_the_face_hidden_from_above": 0.6, "widest_opening_from_above_Å": 4.5, "widest_opening_with_one_missing_Å": 7.0, "face's_protons_left_in_the_cell": {"O–H": 1}, "energy_of_adding_the_first_eV": {"r²SCAN+rVV10": -0.14, "rev-vdW-DF2": -0.14, "optB88-vdW": -0.2, "HSE06-D3(BJ)": -0.17, "ωB97M-V": -0.16, "spread": "0.06 eV (43%)"}, "loss_by_heat": {"equation": "C₂H₃O₂* + H* → AcOH", "doubts": ["Some of these results are doubtful; see the notes after them."], "reaction_energy_with_the_by_product_in_the_gas_eV": {"r²SCAN+rVV10": 1.58, "rev-vdW-DF2": 1.35, "optB88-vdW": 1.54, "HSE06-D3(BJ)": 1.57, "ωB97M-V": 1.6, "spread": "0.25 eV (16%)"}, "vibrations": "calculated", "log10_rate_per_molecule_per_second": {"r²SCAN+rVV10": [0.2, 3.3, 5.2], "rev-vdW-DF2": [2.6, 4.8, 6.3], "optB88-vdW": [0.8, 3.9, 5.8], "HSE06-D3(BJ)": [0.0, 2.8, 4.6], "ωB97M-V": [0.0, 3.3, 5.2], "spread": [2.6, 2.0, 1.7]}, "notes_on_the_results": {"doubts": ["The step C₂H₃O₂* + H* → AcOH uses up a cell's 1 remaining acidic H, so by itself it can take at most 1 of its 5 molecules, and only thins the layer.", "The layer is crowded, in that its weakest molecule gains 0.3 eV less than a lone one in r²SCAN+rVV10. Any one molecule's loss can relieve that, so a fast loss may only thin the layer."]}}, "loss_by_H₂": {"equation": "C₂H₃O₂* + H₂ → AcOH + H*", "doubts": ["Some of these results are doubtful; see the notes after them."], "reaction_energy_with_the_by_product_in_the_gas_eV": {"r²SCAN+rVV10": 1.15, "rev-vdW-DF2": 1.04, "optB88-vdW": 1.22, "HSE06-D3(BJ)": 1.04, "ωB97M-V": 1.14, "spread": "0.18 eV (16%)"}, "vibrations": "calculated", "log10_rate_per_molecule_per_second": {"r²SCAN+rVV10": [-16.6, -12.8, -10.3], "rev-vdW-DF2": [-16.5, -12.8, -10.2], "optB88-vdW": [-17.3, -13.4, -10.8], "HSE06-D3(BJ)": [-16.8, -13.0, -10.4], "ωB97M-V": [-18.7, -14.5, -11.7], "spread": [2.2, 1.7, 1.5]}, "notes_on_the_results": {"doubts": ["The layer is crowded, in that its weakest molecule gains 0.3 eV less than a lone one in r²SCAN+rVV10. Any one molecule's loss can relieve that, so a fast loss may only thin the layer."]}}}}, "precursor_on_a_full_layer": {"TiN(100)": {"cell": "1.78 nm², with 230 atoms in the slab and its layer, 2×2 k-points and a cutoff of 540 eV", "not_searched": ["The clean face's reaction Ru(EtCp)(dmpd) → C₁₄H₁₉Ru* + H*, by C–H scission, on the face's metal atoms wasn't searched here.", "The clean face's reaction Ru(EtCp)(dmpd) → C₁₄H₁₉Ru* + H*, by C–H scission, with the H going to the face's N wasn't searched here."], "whole_molecule": {"shortest_distances_Å": {"its Ru to an inhibitor's H": 2.88}, "height_of_its_Ru_above_the_undisturbed_layer's_highest_heavy_atom_Å": 2.7, "bader_charge_of_the_bound_molecule_e": 0.02, "binding_energy_eV": {"r²SCAN+rVV10": -0.63, "rev-vdW-DF2": -0.46, "optB88-vdW": -0.75, "spread": "0.29 eV (46%)"}, "vibrations": "estimated", "desorption": {"log10_rate_constant_per_second": {"r²SCAN+rVV10": [12.8, "at once", "at once"], "rev-vdW-DF2": ["at once", "at once", "at once"], "optB88-vdW": [11.3, 12.8, "at once"]}}}}, "SiO₂": {"note": "These take the layer as given, though r²SCAN+rVV10 doesn't show it to stay at 150 or 250 or 350 °C.", "doubts": ["Some of these results are doubtful; see the notes after them."], "not_searched": ["The clean face's reaction O–H* + Ru(EtCp)(dmpd) → O–Ru(dmpd)* + EtCpH wasn't searched here."], "whole_molecule": {"shortest_distances_Å": {"its H to an inhibitor's O": 2.45}, "height_of_its_Ru_above_the_undisturbed_layer's_highest_heavy_atom_Å": 0.9, "bader_charge_of_the_bound_molecule_e": 0.01, "binding_energy_eV": {"r²SCAN+rVV10": -0.74, "rev-vdW-DF2": -0.67, "optB88-vdW": -1.05, "HSE06-D3(BJ)": -0.8, "ωB97M-V": -0.87, "spread": "0.38 eV (51%)"}, "vibrations": "estimated", "desorption": {"log10_prefactor_per_second_at_250_C": 18.9, "log10_rate_constant_per_second": {"r²SCAN+rVV10": [11.4, 12.8, "at once"], "rev-vdW-DF2": [12.3, "at once", "at once"], "optB88-vdW": [7.7, 9.9, 11.3], "HSE06-D3(BJ)": [10.7, 12.3, "at once"], "ωB97M-V": [9.9, 11.6, 12.8], "spread": [4.6, null, null]}}}, "notes_on_the_results": {"doubts": ["The bound precursor comes within 2.4 Å of its periodic image, so its energy includes that contact."]}}}, "precursor_on_a_layer_with_one_molecule_missing": {"TiN(100)": {"cell": "1.78 nm², with 223 atoms in the slab and its layer, 2×2 k-points and a cutoff of 540 eV", "not_searched": ["The clean face's reaction Ru(EtCp)(dmpd) → C₁₄H₁₉Ru* + H*, by C–H scission, on the face's metal atoms wasn't searched here.", "The clean face's reaction Ru(EtCp)(dmpd) → C₁₄H₁₉Ru* + H*, by C–H scission, with the H going to the face's N wasn't searched here.", "The products of scission of its Ru–EtCp bond didn't keep their bonds as DFT relaxed them."], "whole_molecule": {"shortest_distances_Å": {"its C to the face's Ti": 3.21}, "height_of_its_Ru_above_the_undisturbed_layer's_highest_heavy_atom_Å": 1.0, "bader_charge_of_the_bound_molecule_e": 0.01, "binding_energy_eV": {"r²SCAN+rVV10": -1.28, "rev-vdW-DF2": -1.01, "optB88-vdW": -1.45, "spread": "0.44 eV (34%)"}, "vibrations": "estimated", "desorption": {"log10_prefactor_per_second_at_250_C": 18.9, "log10_rate_constant_per_second": {"r²SCAN+rVV10": [5.0, 7.6, 9.4], "rev-vdW-DF2": [8.2, 10.3, 11.6], "optB88-vdW": [2.9, 6.0, 8.1], "spread": [5.3, 4.3, 3.5]}}}}, "SiO₂": {"note": "These take the layer as given, though r²SCAN+rVV10 doesn't show it to stay at 150 or 250 or 350 °C.", "not_searched": ["The clean face's reaction O–H* + Ru(EtCp)(dmpd) → O–Ru(dmpd)* + EtCpH wasn't searched here."], "whole_molecule": {"shortest_distances_Å": {"its Ru to an inhibitor's H": 2.94}, "height_of_its_Ru_above_the_undisturbed_layer's_highest_heavy_atom_Å": 0.3, "bader_charge_of_the_bound_molecule_e": 0.03, "binding_energy_eV": {"r²SCAN+rVV10": -0.77, "rev-vdW-DF2": -0.71, "optB88-vdW": -1.06, "HSE06-D3(BJ)": -0.86, "ωB97M-V": -0.89, "spread": "0.35 eV (45%)"}, "vibrations": "estimated", "desorption": {"log10_prefactor_per_second_at_250_C": 18.9, "log10_rate_constant_per_second": {"r²SCAN+rVV10": [11.1, 12.6, "at once"], "rev-vdW-DF2": [11.8, "at once", "at once"], "optB88-vdW": [7.6, 9.8, 11.2], "HSE06-D3(BJ)": [10.0, 11.7, 12.8], "ωB97M-V": [9.7, 11.4, 12.6], "spread": [4.2, null, null]}}}, "fastest_reaction_by_r²SCAN+rVV10_at_250_C": {"equation": "O–H* + Ru(EtCp)(dmpd) → O–Ru(EtCp)* + Hdmpd", "sort": "exchange of its dmpd with the face's O–H", "lengths_at_its_top_Å": {"O–H, parting": 1.09, "H–C, forming": 1.57, "Ru–O, forming": 2.25}, "reaction_energy_with_the_by_product_in_the_gas_eV": {"r²SCAN+rVV10": 1.13, "rev-vdW-DF2": 1.09, "optB88-vdW": 0.74, "HSE06-D3(BJ)": 1.03, "ωB97M-V": 1.04, "spread": "0.39 eV (35%)"}, "desorption_barrier_of_the_by_product_eV": {"r²SCAN+rVV10": 1.5, "rev-vdW-DF2": 1.36, "optB88-vdW": 1.51, "HSE06-D3(BJ)": 1.29, "ωB97M-V": 1.42, "spread": "0.22 eV (15%)"}, "vibrations": "calculated and estimated", "log10_prefactor_per_second_at_250_C": 13.6}}}, "comparison": {"about": "These are calculated steps on ideal slabs, and no forecast of whether or where a film grows, even where the methods agree. A rule that we built on such steps called 22 of 50 published cases of selective deposition rightly (44%), where always saying “no selectivity” gets 25. What follows comes from the same states as the rates above. The precursor's uptake is how often an empty site gains it for at least a second. Where the bound molecule stays that long, every collision is assumed to count, less any that a calculated saddle before that state turns back. Otherwise it's the collisions times the chance of its likeliest reaction that leaves its central atom there. It has a range where a product can fall back or carry that atom off, or where the whole molecule, if it ignored its neighbours, would fill most sites but leaves within a second, as the further step that uses that state up takes a second or no time. Where r²SCAN+rVV10 has a by-product leave within that second, its calculated exit is the further step, and gives no range. By our own criterion the inhibitor stays where a lone molecule takes the layer's form within 100 s at 100 Pa, and then can't return to the gas within a second. A form that loses an H to a metal, or an acidic one to a bare metallic nitride's N or a metal's adsorbed O (whose hop to the metal is assumed), stays instead unless it's over 0.2 eV uphill in free energy, with that H adsorbed or gone as H₂ at 0.1 Pa, and always where we lack the H's energy. The layer is then taken to be complete, unless heat removes one of its molecules, or takes one over the top of a scission on a metal (other than a β hydrogen's), within a second, which may only thin it, and the precursor then has no rate. Nor has it where a form that wouldn't last crosses such a top, or loses one of two fragments other than H, sooner than it returns to the gas. Otherwise, where no form stays the surface is taken to be clean, though a few molecules may still break there, and where only another form does, whose layer wasn't calculated, the precursor has no rate. A layer is full by our own cut-off on what a further molecule gains, and a missing molecule's site is as it was before the inhibitor came. Further bonds, cross-links and reactions of a molecule's leftover ligands are left out, and only a few sorts of loss were searched. A form that has given off a by-product is assumed not to return, though on a hydroxylated oxide it might, by taking a neighbouring OH's proton.", "the_inhibitor's_fate": {"TiN(100)": {"note": "These leave out a possible way of decomposing, which wasn't searched.", "r²SCAN+rVV10": ["stays", "stays", "stays"], "rev-vdW-DF2": ["stays", "stays", "stays"], "optB88-vdW": ["stays", "stays", "stays"]}, "SiO₂": {"r²SCAN+rVV10": ["is thinned by heat", "is thinned by heat", "is thinned by heat"], "rev-vdW-DF2": ["is thinned by heat", "is thinned by heat", "is thinned by heat"], "optB88-vdW": ["is thinned by heat", "is thinned by heat", "is thinned by heat"], "HSE06-D3(BJ)": ["stays", "is thinned by heat", "is thinned by heat"], "ωB97M-V": ["is thinned by heat", "is thinned by heat", "is thinned by heat"]}}, "log10_of_the_precursor's_uptake_on_TiN(100)_over_that_on_SiO₂": {"without the inhibitor": {"r²SCAN+rVV10": ["-6.9 to 3.4", "0.4 to 2.6", "-0.7 to 1.1"], "rev-vdW-DF2": ["-10.3 to 2.4", "-1.4 to 1.2", "-2.4 to 0.0"], "optB88-vdW": ["-5.8 to -1.6", -1.4, -2.4], "spread": [5.0, 4.0, 3.5]}}, "at_250_C": {"the inhibitor": "By r²SCAN+rVV10, on TiN(100) the inhibitor stays, and on SiO₂ it is thinned by heat. On TiN(100) the layer's form lasts only if the H that it loses is carried off. On TiN(100) the layer may decompose far sooner than calculated, by a scission that wasn't searched. On SiO₂ heat removes a better-held molecule of the layer in about 10^-3 s (C₂H₃O₂* + H* → AcOH, +1.6 eV), but that uses up the acidic H, and so only thins it. What that leaves can differ from the calculated gap.", "without the inhibitor": "By r²SCAN+rVV10, on TiN(100) the precursor is taken up by reacting (Ru(EtCp)(dmpd) → Ru(EtCp)* + dmpd*), at about 10^-3 s⁻¹, or at about 10^0 s⁻¹ if the product of another path (Ru(EtCp)(dmpd) → C₁₄H₁₉Ru* + H*, by C–H scission, with the H going to the face's N), which can fall back, is used up at once. On TiN(100) part of that reaction's way has no calculated top, so the rate may be too high. On SiO₂ the precursor is taken up by reacting (O–H* + Ru(EtCp)(dmpd) → O–Ru(EtCp)* + Hdmpd), at very roughly 10^-3 s⁻¹. On SiO₂ the top is approximate, so the rate is rough. Its calculated uptake is left undecided between the two by r²SCAN+rVV10 and rev-vdW-DF2, but at least tenfold faster on SiO₂ by optB88-vdW."}}}